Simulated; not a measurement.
{"formula": "Ni2RhTe6", "space_group": "P-31m", "property": "orbital make-up of the electronic states", "method": {"name": "r²SCAN+rVV10, with Löwdin's projections of the states", "program": "our DFT code", "known_error": "In our tests on 61 crystals, our DFT code and VASP agreed within 0.05 eV on a centre and 1 point on a share nine times in ten, but another choice of orbitals often changes a share by 10 to 60% of itself, and typically moves a centre by 0.1 eV, or by 0.3 for an early metal's d and 0.7 for a metal's p."}, "notes": ["Our DFT code projects the states on free atoms' orbitals, made orthogonal by Löwdin's method, and our own script averages over energy, so counts and shares are approximate.", "A shell's centre is the mean energy of the middle 80% of its filled states, over all its element's atoms, and its marks are the means around their 10% and 90% points. Its count includes its share of the bonds, so a formally empty shell has one too.", "Energies are from the Fermi level, and states are counted down to −12 eV, or −17 for Te 5s and Te 5p. A shell may have gaps between its marks, so its centre is a mean and needn't be a level. Weight in a distant band can pull a mark far out, and the centre too.", "Densities of states are of both spins, and are converged to about 5%, except beside narrow peaks and in dips. Those at the Fermi level are averaged over about 0.1 eV, so beside a steep edge they take in its tail.", "The rest of the states lies in shells that aren't named, such as most elements' outer s, or in no orbital, as between the atoms. Most metals' empty p shells aren't projected on, so their neighbours' counts and shares take in part of that weight.", "These states are calculated without spin–orbit coupling, which would split Te 5p."], "structure": {"cell": {"a": 6.748, "c": 5.298}, "sites": [["Ni", "2c", "1/3", "2/3", 0], ["Rh", "1a", 0, 0, 0], ["Te", "6k", 0.3398, 0, 0.2454]], "relaxed_in": "r²SCAN+rVV10", "starting_structure": "a calculated one from the Alexandria database"}, "values": {"filled_shells": {"Ni 3d": {"electrons_per_atom": 8.8, "centre_eV": -2.54, "lower_mark_eV": -4.0, "upper_mark_eV": -1.5}, "Rh 4d": {"electrons_per_atom": 8.3, "centre_eV": -2.87, "lower_mark_eV": -5.1, "upper_mark_eV": -1.3}, "Te 5s": {"electrons_per_atom": 1.9, "centre_eV": -11.72, "lower_mark_eV": -13.1, "upper_mark_eV": -7.4}, "Te 5p": {"electrons_per_atom": 4.1, "centre_eV": -3.52, "lower_mark_eV": -6.0, "upper_mark_eV": -0.9}}, "states_at_the_fermi_level_per_eV_per_atom": 0.4, "mean_states_per_eV_per_atom_in_ranges_from_the_fermi_level": {"−1.5 to 0 eV": 0.6, "−0.3 to 0 eV": 0.38, "0 to 0.3 eV": 0.38, "0 to 1.5 eV": 0.53}, "shares_at_the_fermi_level_percent": {"Te 5p": 64, "Ni 3d": 23, "Rh 4d": 6, "Te 5s": 3, "the rest": 4}, "states_at_the_fermi_level_per_eV_per_atom_of_its_element": {"Ni 3d": 0.41, "Rh 4d": 0.22, "Te 5s": 0.021, "Te 5p": 0.38}}, "ground_state": {"method": "r²SCAN+rVV10", "program": "our DFT code", "energy_above_hull_meV_per_atom": 0, "magnetic_order": "none"}, "notes_on_the_results": {"notes": ["Within 1.5 eV of the Fermi level the density of states, per eV and atom and averaged over about 0.1 eV, is highest (0.95) at −1.25 eV. Within 1.5 eV of the Fermi level it is lowest (0.35) at +0.25 eV."]}, "run_times": {"this_property": ["Our DFT code, r²SCAN+rVV10 single point with density of states (9 atoms, 252 k-points, 1,573-point k-mesh for the density of states): 24 s on 16 vCPUs (AMD EPYC)."]}}